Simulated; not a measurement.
{"formula": "BiAlSe", "space_group": "P2_1/m", "property": "spin–orbit splittings at the band edges", "method": {"name": "r²SCAN with spin–orbit coupling", "program": "dft", "known_error": "In our tests on 11 semiconductors with no atom heavier than tellurium, r²SCAN's split-off energies were typically 5% under the measured ones (in Carrier and Wei, arXiv:cond-mat/0403409), while its gaps are usually too narrow, and its spin splittings have had only one test against measurement (Sakano et al., arXiv:1205.3005)."}, "notes": ["The bands, and so the gap, were made self-consistent with spin–orbit coupling, with no atom moved.", "The crystal has an inversion, which with time reversal keeps every level twofold, so no band's spins are split.", "Coordinates of k are in the reciprocal axes of the conventional cell.", "The remaining notes are on the crystal's structure and ground state.", "The ground state's two gaps alone don't show whether spin–orbit coupling has inverted the bands.", "Without spin–orbit coupling, the gap in r²SCAN+rVV10 of a compound of Pb, Bi or Po can be far wider than the real one, as it is in PbTe and Bi₂Te₃.", "With spin–orbit coupling a gap in r²SCAN+rVV10 is usually too narrow, unless the bands are inverted, so it needn't be nearer the real one than the gap without."], "caution": "Some of these results are doubtful; see the notes after them.", "structure": {"cell": {"a": 6.231, "b": 3.983, "c": 7.489, "beta": 105.24}, "sites": [["Bi", "2e", 0.1863, 0.25, 0.0418], ["Al", "2e", 0.121, 0.25, 0.6678], ["Se", "2e", 0.7404, 0.25, 0.4661]], "relaxed_in": "r²SCAN+rVV10", "starting_structure": "a calculated one from the Alexandria database"}, "values": {"r²SCAN_gap_without_the_coupling_eV": 0.73, "r²SCAN_gap_with_the_coupling_eV": 0.31, "valence_top_at": "zone-boundary point k = (0.5, 0, 0)", "conduction_bottom_at": "near k = (0, 0.36, 0.49)", "valence_spin_splitting_meV": 0, "valence_spin_splitting_coefficient_α_eV_Å": 0, "conduction_spin_splitting_meV": 0, "conduction_spin_splitting_coefficient_α_eV_Å": 0}, "ground_state": {"method": "r²SCAN+rVV10", "program": "dft", "energy_above_hull_meV_per_atom": 52, "magnetic_order": "none"}, "notes_on_the_results": {"notes": ["In so narrow a gap the coupling may have inverted the bands, which this calculation doesn't check.", "Without the coupling, the valence edge at the zone-boundary point k = (0.5, 0, 0) has three levels within 1.04 eV. With it, the second pair of levels there lies 748 meV lower than the first, and the third 2.19 eV lower. The closest fit to one threefold level has a split-off energy of 1.66 eV. That doesn't count as a value, since levels so far apart may be unrelated, and fit by chance.", "Without the coupling, the conduction edge isn't a threefold level that lies clear of the other bands, so it gets no split-off energy."]}, "run_times": {"this_property": ["r²SCAN single point, 2 runs (6 atoms): 7 s (48 k-points) and 11 s (210 k-points) on 4 vCPUs (AMD EPYC).", "r²SCAN single point with band energies (6 atoms, 120 k-points, bands at 212 k-points): 7 s on 16 vCPUs (AMD EPYC).", "r²SCAN single point with band energies, 2 runs (6 atoms, 120 k-points): 8 s (bands at 17 k-points) and 12 s (bands at 66 k-points) on 4 vCPUs (AMD EPYC).", "r²SCAN+SOC single point with band energies (6 atoms, 80 k-points, with a search for the band edges over many further k-points): 9 s on 16 vCPUs (AMD EPYC).", "Together these used 6.8 vCPU-minutes."]}}